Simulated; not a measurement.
{"reaction": "[WO₄]²⁻ + C₃H₆O₃ ⇌ [WO₃(C₃H₄O₃)]²⁻ + H₂O", "what": "Exchange of hydroxide, oxide or water for C₃H₆O₃, to give W(VI) with 1 × L-lactate, at a net charge of −2", "ligand": {"name": "L-lactate", "as_a_neutral_molecule": "C₃H₆O₃", "SMILES_without_its_movable_protons,_and_with_its_donors_numbered": "[O-:1][C@@H](C)C([O-:2])=[O:3]"}, "about": "An equilibrium in water at 25 °C and infinite dilution, of the sort that decides what wet etches, cleans and polishes dissolve and keep in solution. A complex here has one central atom, and is given in its lowest form found, with whatever number of bound waters that has. Ions and ligands are crossed to fill series, so many of these species would really precipitate, polymerise or react further, or form too slowly to be seen, and none of that is considered.", "series": ["Exchange of hydroxide, oxide or water for C₃H₆O₃, to give M(VI) with 1 × L-lactate, at a net charge of −2", "Exchange of hydroxide, oxide or water for L, with a charge of 0, to give W(VI) with 1 × L, at a net charge of −2", "Exchange of hydroxide, oxide or water for C₃H₆O₃, to give W(VI) with n × L-lactate, at a net charge of −2", "Exchange of hydroxide, oxide or water for C₃H₆O₃, to give W(VI) with 1 × L-lactate, at a net charge of q"], "method": {"solvent": "There are two models of the water, both inside a continuum. The fuller one gives each solute 12 explicit outer waters, beyond any that are bound to its centre. The other has no outer waters. The continuum has no hydrogen bonds, and hydrates small or highly charged ions too weakly, so without outer waters a reaction that neutralises charge is often too favourable by many powers of ten.", "structures": "The learned potential OrbMol-v2, with a cheap continuum and corrections from DFT, searched the number of bound waters, the donors, the protons' places, the shape and the conformation. The lowest forms were then relaxed in B3LYP-D4 by PySCF, in C-PCM water with SMD's radii, with def2-SVP on H to F, def2-TZVP on heavier atoms (less the main groups' f functions), and diffuse functions on N, chalcogens and halogens. They were ranked by their free energy in ωB97M-V, the main method, less 8 kJ/mol for each bound water, which is our estimate of its gain from outer waters. The lowest was given outer waters, as were any close second and any likely form with one or two more bound waters, which may last only among outer ones. The lowest of those was then taken, by that method and the potential's vibrations, or by DFT's own where those were in doubt. It's used in every method. The model with no outer waters uses the form from which that cluster was begun, which needn't be its own lowest. Except under its clusters, a species is described below as it is with no outer waters.", "outer_waters": "The learned potential searched about 250 arrangements of the outer waters on that form, and B3LYP-D4 relaxed the whole of the likeliest cluster in which the solute keeps its protons and ligands. Its vibrations are from one-sided differences of DFT's forces, less the potential's estimate of their anharmonic error. A solute X has the chemical potential of X(H₂O)₁₂, less that of (H₂O)₁₂ at a twelfth of the liquid's concentration. One minimum so stands for the liquid's many arrangements. Bound waters may come off as it relaxes, which leaves more than 12 outer ones, and those further ones are subtracted at water's own chemical potential. The solute's conformation isn't searched again among the waters, so it may keep an inner hydrogen bond that they would really open. A free ligand, or an ion with only water's ligands, usually has the mean of two or three independent searches. Any CCSD(T) value with outer waters is ωB97M-V's, plus what CCSD(T) changes in the reaction without them, in which each proton is for this counted as H₃O⁺ less H₂O. There is none if a species has another form among the waters.", "free_energies": "All methods share the terms for nuclear motion: a rigid rotor with B3LYP-D4's unscaled harmonic vibrations, from differences of its forces, with Grimme's free-rotor entropy for modes under about 100 cm⁻¹. Small imaginary wavenumbers, which waters' nearly free turns often give, count as real. The terms include the spin's multiplicity and the symmetry number, which for a complex and its clusters is that of its donors on the nearest ideal polyhedron, halved if it's chiral and its ligand isn't. A linear complex has the whole molecule's, if that is larger. Other forms, conformers and orbital degeneracy aren't counted. Solutes are at 1 mol/L, and water is the pure liquid.", "stand_ins": "So it searched again, with a closed-shell element standing in for the centre, for the forms and outer waters of [WO₄]²⁻, and for the forms and outer waters of [WO₃(C₃H₄O₃)]²⁻. DFT relaxed both results with the real element, and the second was taken if it was clearly lower or a new form.", "energies": "Final energies are single points by PySCF, in the def2-TZVPD basis with density fitting, in SMD's continuum of water at 25 °C, with SMD18's radii for Br and I and at least 2 Å for each metal. Elements past Kr have def2's scalar-relativistic core potentials, and there is no other relativity, no spin–orbit coupling and no counterpoise correction. The second continuum is C-PCM, with 1.2 times the van der Waals radii (1.32 Å for H, and at least 2.4 Å for metals) and no surface tensions. The values in a vacuum are on the same structures. There most ions with two or more negative charges don't bind their last electrons, which only the basis holds in. CCSD(T) is a composite estimate of its basis limit in a vacuum, with ωB97M-V's solvation energy added: Hartree–Fock in quadruple zeta, MP2's correlation extrapolated from triple and quadruple zeta (both by PySCF), and Psi4's DLPNO-CCSD(T) less its local MP2 in triple zeta, with its normal cut-offs, but for a tight one on pairs and looser ones on triples. The bases are jun-cc-pV(n+d)Z for H, B to F and Al to Cl, cc-pwCVnZ for the d block, and aug-cc-pwCVnZ less its highest diffuse shell for the heavier p block, with core potentials from Cu on. The d block's outer cores and the heavier p block's d shells are correlated, and other cores are frozen. On 14 small reactions of ours, the local approximation was 0.014 eV (0.6% of their mean size) from canonical CCSD(T) on average, and at most 0.04 eV (3%), and bound every complex a little too weakly. The local approximation can err more for a metal's oxo ions than for other species. On seven such reactions it was within 0.04 eV of canonical CCSD(T) for four, and off by 1.0, 2.2 and 2.3 powers of ten for the rest, the last being for HMnO₄'s pKa with no outer waters, which it puts at −2.0 against the canonical −4.3 (about 50% off).", "water": "With outer waters, a water molecule's chemical potential is the step from (H₂O)₁₂ to (H₂O)₁₃, by the means of about 16 searches of each. Without them, it's that of one molecule in the continuum, at 55.34 mol/L.", "properties": "Charges, spins and Wiberg's bond orders are of ωB97M-V's orbitals in SMD, in intrinsic atomic orbitals that are built on the free atoms' Hartree–Fock orbitals. The frontier levels are that calculation's too, where the lowest empty one is often a diffuse state, and the dipole is about the centre of mass.", "tests": "Of 464 species that were searched again with twice the starts, 13 came out over 14 kJ/mol lower with outer waters, which is 2.5 powers of ten in a constant, and 13 as much higher. The largest fall was 25 kJ/mol. Of 925 searches of outer waters on ions that had several, 1 ended over 25 kJ/mol above their middle one, or the lower of two. Such a stray is left out, but wouldn't be noticed in a complex with a ligand, which nearly always has only one. In 189 reactions with no outer waters, ωB97M-V/def2-QZVPPD was 2.9 kJ/mol from the main method on average (4.2% of their free energies' mean size). In 189 reactions with no outer waters, ωB97M-V by Psi4 was 0.9 kJ/mol from the main method on average (1.3% of their free energies' mean size).", "runs": "The runs below include those on rival forms, whose warnings needn't apply to the forms that are used."}, "results": [{"model": "with 12 outer waters", "equation": "[WO₄]²⁻ + C₃H₆O₃ ⇌ [WO₃(C₃H₄O₃)]²⁻ + H₂O", "known_error": "We found too few measured constants of this sort to check it. As a rough guide, this is the check of our binding constants. Against 553 binding constants that were measured, or follow from measured constants, ωB97M-V's values with 12 outer waters were 2.5 powers of ten off on average (50% of their mean size), with a mean error of +1.8.", "scatter": "Independent searches of one solute's outer waters scatter by about 6 kJ/mol, which here is a standard deviation of about 1.3 in the value.", "log₁₀ K of exchange": {"ωB97M-V": 5.2, "PBE0-D3(BJ)": 3.7, "r²SCAN-D4": 3.7, "CCSD(T)": 5.6}, "agreement": "The 4 methods agree in sign, and span 1.9, or 37% of ωB97M-V's value. They share the structures and the model of the water, whose errors aren't in that spread."}, {"model": "with no outer waters", "equation": "[WO₄]²⁻ + C₃H₆O₃ ⇌ [WO₃(C₃H₄O₃)]²⁻ + H₂O", "known_error": "We found too few measured constants of this sort to check it. As a rough guide, this is the check of our binding constants. Against 553 binding constants that were measured, or follow from measured constants, ωB97M-V's values with no outer waters were 9.3 powers of ten off on average (185% of their mean size), with a mean error of +9.3.", "log₁₀ K of exchange": {"ωB97M-V": 7.3, "PBE0-D3(BJ)": 6.8, "r²SCAN-D4": 7.6, "LC-ωPBE-D3(BJ)": 7.6, "CCSD(T)": 7.6}, "agreement": "The 5 methods agree in sign, and span 0.8, or 11% of ωB97M-V's value. They share the structures and the model of the water, whose errors aren't in that spread.", "in_another_continuum": {"ωB97M-V in C-PCM": 9.2}}], "free_energy's_parts_kJ_per_mol": {"ωB97M-V energy in a vacuum": -166.5, "ωB97M-V SMD solvation": 114.3, "B3LYP-D4 nuclear motion, with spin and symmetry": 10.7, "total with no outer waters": -41.6, "ωB97M-V change to the model with outer waters": 11.9, "total with 12 outer waters": -29.7}, "species": [{"species": "[WO₄]²⁻", "spin": "singlet", "coordination_number": 4, "shape": "tetrahedral", "bonds_to_the_centre": [{"donor": "O", "B3LYP-D4_lengths_Å": [1.795, 1.795, 1.795, 1.795], "ωB97M-V_bond_orders": [1.31, 1.31, 1.31, 1.31]}], "ωB97M-V_charges_e": {"W": 1.99, "O, on average": -1.0}, "ωB97M-V_levels_eV": {"highest filled": -9.658, "lowest empty": 1.085}, "ωB97M-V_dipole_D": 0.0, "ωB97M-V_SMD_solvation_energy_kJ_per_mol": -933.3, "CCSD_T1_diagnostic": 0.0237, "B3LYP-D4_zero_point_energy_kJ_per_mol": 28.0, "B3LYP-D4_symmetric_stretch_of_the_bonds_to_the_centre_cm⁻¹": 911, "symmetry_number": 12, "searched": {"relaxations by the learned potential": 528, "constitutions ranked by DFT": 23, "forms that DFT began to relax": 11}, "its_clusters_with_outer_waters": [{"hydrogen_bonds_given_to_the_outer_waters": 0, "hydrogen_bonds_taken_from_them": 8, "ωB97M-V_charge_on_them_e": -0.57, "B3LYP-D4_bonds_to_the_centre_Å": {"O": [1.791, 1.792, 1.795, 1.796]}, "ωB97M-V_chemical_potential_less_that_with_no_outer_waters_kJ_per_mol": -34.4}, {"hydrogen_bonds_given_to_the_outer_waters": 0, "hydrogen_bonds_taken_from_them": 8, "ωB97M-V_charge_on_them_e": -0.56, "B3LYP-D4_bonds_to_the_centre_Å": {"O": [1.782, 1.79, 1.794, 1.812]}, "ωB97M-V_chemical_potential_less_that_with_no_outer_waters_kJ_per_mol": -26.1}, {"hydrogen_bonds_given_to_the_outer_waters": 0, "hydrogen_bonds_taken_from_them": 9, "ωB97M-V_charge_on_them_e": -0.61, "B3LYP-D4_bonds_to_the_centre_Å": {"O": [1.78, 1.789, 1.802, 1.805]}, "ωB97M-V_chemical_potential_less_that_with_no_outer_waters_kJ_per_mol": -30.8}]}, {"species": "C₃H₆O₃", "spin": "singlet", "the_ligands'_movable_protons_are_on": {"alcohol O": 1, "carboxyl O": 1}, "most_positive_proton": {"on": "O", "ωB97M-V_charge_e": 0.423, "B3LYP-D4_bond_length_Å": 0.983}, "ωB97M-V_most_negative_donor's_charge_e": -0.63, "ωB97M-V_levels_eV": {"highest filled": -10.341, "lowest empty": 0.957}, "ωB97M-V_dipole_D": 5.71, "ωB97M-V_SMD_solvation_energy_kJ_per_mol": -52.0, "CCSD_T1_diagnostic": 0.0137, "B3LYP-D4_zero_point_energy_kJ_per_mol": 247.4, "symmetry_number": 1, "searched": {"relaxations by the learned potential": 132, "constitutions ranked by DFT": 1, "forms that DFT began to relax": 4}, "its_clusters_with_outer_waters": [{"hydrogen_bonds_given_to_the_outer_waters": 2, "hydrogen_bonds_taken_from_them": 3, "ωB97M-V_charge_on_them_e": 0.04, "ωB97M-V_chemical_potential_less_that_with_no_outer_waters_kJ_per_mol": 10.1}, {"hydrogen_bonds_given_to_the_outer_waters": 2, "hydrogen_bonds_taken_from_them": 3, "ωB97M-V_charge_on_them_e": 0.05, "ωB97M-V_chemical_potential_less_that_with_no_outer_waters_kJ_per_mol": 19.7}, {"hydrogen_bonds_given_to_the_outer_waters": 2, "hydrogen_bonds_taken_from_them": 3, "ωB97M-V_charge_on_them_e": 0.04, "ωB97M-V_chemical_potential_less_that_with_no_outer_waters_kJ_per_mol": 4.3}]}, {"species": "[WO₃(C₃H₄O₃)]²⁻", "spin": "singlet", "coordination_number": 5, "shape": "distorted trigonal bipyramidal", "opposite_each_other": ["O and carboxyl O of C₃H₄O₃"], "bonds_to_the_centre": [{"donor": "alcohol O of C₃H₄O₃", "B3LYP-D4_lengths_Å": [1.977], "ωB97M-V_bond_orders": [0.66]}, {"donor": "carboxyl O of C₃H₄O₃", "B3LYP-D4_lengths_Å": [2.269], "ωB97M-V_bond_orders": [0.27]}, {"donor": "O", "B3LYP-D4_lengths_Å": [1.775, 1.775, 1.776], "ωB97M-V_bond_orders": [1.42, 1.41, 1.44]}], "ωB97M-V_charges_e": {"W": 2.0, "C₃H₄O₃": -1.3, "O, on average": -0.9}, "ωB97M-V_levels_eV": {"highest filled": -9.558, "lowest empty": 1.057}, "ωB97M-V_dipole_D": 6.36, "ωB97M-V_SMD_solvation_energy_kJ_per_mol": -840.2, "CCSD_T1_diagnostic": 0.0213, "B3LYP-D4_zero_point_energy_kJ_per_mol": 212.4, "symmetry_number": 1, "searched": {"relaxations by the learned potential": 352, "constitutions ranked by DFT": 64, "forms that DFT began to relax": 18}, "other_forms": [{"form": "[WO₂(C₃H₄O₃)(OH)₂]²⁻", "spin": "singlet", "shape": "octahedral", "donors": {"alcohol O of C₃H₄O₃": 1, "carboxyl O of C₃H₄O₃": 1, "OH": 2, "O": 2}, "free_energy_above_it_with_no_outer_waters_kJ_per_mol": {"ωB97M-V": 13.0, "PBE0-D3(BJ)": 20.3, "r²SCAN-D4": 13.0, "LC-ωPBE-D3(BJ)": 14.5}}, {"form": "[WO₃(C₃H₄O₃)(H₂O)]²⁻", "spin": "singlet", "shape": "octahedral", "donors": {"alcohol O of C₃H₄O₃": 1, "carboxyl O of C₃H₄O₃": 1, "O": 3, "H₂O": 1}, "free_energy_above_it_with_no_outer_waters_kJ_per_mol": {"ωB97M-V": 21.0, "PBE0-D3(BJ)": 26.0, "r²SCAN-D4": 19.3, "LC-ωPBE-D3(BJ)": 24.8}}], "B3LYP-D4_harmonic_wavenumbers_cm⁻¹": "50 76 109 153 212 232 242 261 284 322 335 349 420 546 592 666 771 806 810 866 917 951 1062 1114 1136 1301 1327 1369 1410 1438 1448 1633 3020 3032 3120 3131", "B3LYP-D4_atoms_Å": "W 0.000 0.000 0.000; O -0.175 1.207 1.556; C 0.219 2.562 1.609; C 1.312 2.772 2.655; C 0.679 3.003 0.217; O 0.695 2.060 -0.649; O 1.003 4.182 -0.008; H -0.661 3.179 1.871; H 1.584 3.835 2.722; H 2.211 2.190 2.394; H 0.953 2.443 3.642; O -0.619 -1.371 0.944; O -1.125 0.111 -1.369; O 1.593 -0.555 -0.552", "forms_compared_with_outer_waters": {"about": "Each is from its own search, and as DFT left it. Their free energies are by ωB97M-V and the learned potential's vibrations, and are unsure by about 10 kJ/mol. ", "forms": [{"form": "[WO₃(C₃H₄O₃)]²⁻", "spin": "singlet", "shape": "trigonal bipyramidal", "donors": {"alcohol O of C₃H₄O₃": 1, "carboxyl O of C₃H₄O₃": 1, "O": 3}, "free_energy_kJ_per_mol": 0}, {"form": "[WO₂(C₃H₄O₃)(OH)₂]²⁻", "spin": "singlet", "shape": "octahedral", "donors": {"alcohol O of C₃H₄O₃": 1, "carboxyl O of C₃H₄O₃": 1, "OH": 2, "O": 2}, "free_energy_kJ_per_mol": 10}]}, "its_clusters_with_outer_waters": [{"hydrogen_bonds_given_to_the_outer_waters": 0, "hydrogen_bonds_taken_from_them": 9, "ωB97M-V_charge_on_them_e": -0.58, "B3LYP-D4_bonds_to_the_centre_Å": {"alcohol O of C₃H₄O₃": [1.98], "carboxyl O of C₃H₄O₃": [2.25], "O": [1.766, 1.776, 1.78]}, "ωB97M-V_chemical_potential_less_that_with_no_outer_waters_kJ_per_mol": -16.2}], "the_first_cluster's_B3LYP-D4_atoms_Å": "W 0.000 0.000 0.000; O -0.341 1.383 1.375; C -0.178 2.780 1.195; C 1.025 3.291 1.984; C -0.035 3.053 -0.297; O -0.020 2.004 -1.024; O 0.076 4.214 -0.743; H -1.094 3.291 1.540; H 1.137 4.376 1.853; H 1.945 2.791 1.643; H 0.879 3.081 3.053; O -0.063 -1.302 1.213; O -1.240 -0.463 -1.169; O 1.613 -0.174 -0.722; O -0.218 2.207 -3.770; H 0.534 2.788 -3.974; H -0.189 2.156 -2.786; O -2.444 -2.671 1.612; H -2.278 -3.061 2.498; H -1.599 -2.208 1.404; O -1.728 -3.493 4.210; H -1.092 -2.731 4.214; H -2.411 -3.252 4.854; O 0.011 -1.391 3.958; H -0.535 -0.588 4.098; H 0.094 -1.415 2.975; O -0.656 6.372 0.773; H -0.351 5.594 0.242; H 0.122 6.945 0.844; O -1.625 0.860 3.690; H -1.663 1.678 4.207; H -1.138 1.090 2.857; O -0.420 -0.596 -3.866; H -0.716 -0.645 -2.932; H -0.259 0.364 -3.989; O 3.734 0.267 1.045; H 2.990 0.105 0.421; H 4.342 0.834 0.548; O -3.845 -0.387 2.452; H -3.137 0.093 2.930; H -3.398 -1.201 2.125; O -1.480 5.548 3.287; H -0.819 4.913 3.600; H -1.157 5.821 2.395; O 1.838 4.082 -2.891; H 2.437 4.843 -2.880; H 1.196 4.240 -2.159; O 3.129 1.622 -2.287; H 2.522 1.059 -1.763; H 2.641 2.455 -2.459"}], "run_times": ["a search by a learned potential (OrbMol-v2, with a cheap continuum), with single points by B3LYP-D4 in C-PCM water in PySCF, 3 runs (3 to 14 atoms): 18 to 73 s each on 8 vCPUs (AMD EPYC).", "relaxation of the likeliest forms by B3LYP-D4 in C-PCM water, in PySCF, 6 runs (3 to 12 atoms): 17 to 184 s each on 4 vCPUs (AMD EPYC).", "a search by a learned potential (OrbMol-v2, with a cheap continuum), with single points and forces by B3LYP-D4 in C-PCM water in PySCF, 2 runs (14 to 23 atoms): 142 to 840 s each on 8 vCPUs (AMD EPYC, Intel Xeon).", "a search by a learned potential (OrbMol-v2, with a cheap continuum and a closed-shell stand-in for the centre), with single points by B3LYP-D4 in C-PCM water in PySCF (14 atoms): 41 s on 8 vCPUs (AMD EPYC).", "a search by a learned potential (OrbMol-v2, with a cheap continuum and a closed-shell stand-in for the centre), with single points and forces by B3LYP-D4 in C-PCM water in PySCF, 2 runs (14 to 23 atoms): 165 to 952 s each on 8 vCPUs (AMD EPYC, Intel Xeon).", "vibrations by B3LYP-D4 in C-PCM water, in PySCF, 3 runs (3 to 12 atoms): 5 to 168 s each on 4 vCPUs (AMD EPYC).", "def2-TZVPD single points in PySCF, in four functionals in SMD water, and in ωB97M-V also in C-PCM and a vacuum, 10 runs (3 to 17 atoms): 11 to 678 s each on 4 vCPUs (AMD EPYC, Intel Xeon).", "a search for forms with more bound waters by a learned potential (OrbMol-v2, with a cheap continuum), with single points by B3LYP-D4 in C-PCM water in PySCF, 2 runs (11 to 20 atoms): 37 to 75 s each on 8 vCPUs (AMD EPYC).", "a search of outer waters by a learned potential (OrbMol-v2, with a cheap continuum), 8 runs (41 to 53 atoms): 484 to 1,018 s each on 32 vCPUs (AMD EPYC, Intel Xeon).", "relaxation with outer waters by B3LYP-D4 in C-PCM water, in PySCF, 13 runs (41 to 53 atoms): 517 to 1,974 s each on 16 vCPUs (AMD EPYC, Intel Xeon).", "a search of outer waters by a learned potential (OrbMol-v2, with a cheap continuum), with a closed-shell stand-in for the centre, 5 runs (41 to 53 atoms): 392 to 1,040 s each on 32 vCPUs (AMD EPYC, Intel Xeon).", "vibrations with outer waters by B3LYP-D4 in C-PCM water, in PySCF, 8 runs (41 to 50 atoms): 1,348 to 2,348 s each on 32 vCPUs (AMD EPYC, Intel Xeon).", "def2-TZVPD single points in PySCF, in three functionals in SMD water, 7 runs (41 to 50 atoms): 569 to 1,241 s each on 16 vCPUs (AMD EPYC, Intel Xeon).", "relaxation of the likeliest forms by B3LYP-D4 in C-PCM water, in PySCF, 2 runs (17 to 20 atoms): 455 to 573 s each on 8 vCPUs (AMD EPYC).", "vibrations by B3LYP-D4 in C-PCM water, in PySCF, 3 runs (14 to 17 atoms): 156 to 493 s each on 16 vCPUs (AMD EPYC, Intel Xeon).", "def2-TZVPD single points in PySCF, in three functionals in SMD water (53 atoms): 600 s on 32 vCPUs (AMD EPYC)."]}